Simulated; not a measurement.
{"formula": "La2PN4", "space_group": "Pnma", "property": "relaxed structure and formation energy", "method": {"name": "r²SCAN", "program": "dft", "known_error": "On compounds other than oxides and halides in our tests, it missed measured formation enthalpies by 0.06 eV per atom and volumes by 1.6% on average. Its competing phases and elements may have used any of our builds. Put on one zero, their energies agreed within 0.13 meV per atom in nine of ten, but about one magnetic run in fifty ended in another state."}, "notes": ["A learned potential took the relaxation's first steps, and DFT finished it. No distortion of lower symmetry was looked for, except any that an order of spins or orbitals brings, so the crystal may be unstable against one.", "The hull is built from a list of measured and predicted phases of these elements, in the same method. Most of those were relaxed by a learned potential and then loosely by DFT, which in a few left the potential's cell as it was.", "The states at the Fermi level are averaged over about 0.1 eV.", "A label such as La1 counts that element's sites, in the structure's order.", "The formation energy is relative to double hcp La, black P (measured enthalpies usually start from red P or else from white P, which lies higher) and N₂ molecules.", "Our list of phases has no other structure of this formula, so none was compared."], "caution": "Some of these results are doubtful; see the notes after them.", "structure": {"cell": {"a": 7.135, "b": 5.648, "c": 9.781}, "sites": [["La", "4c", -0.0016, 0.25, 0.1959], ["La", "4c", 0.3426, 0.25, 0.9195], ["P", "4c", 0.2742, 0.25, 0.5799], ["N", "4c", 0.0029, 0.25, 0.9259], ["N", "4c", 0.1759, 0.25, 0.4276], ["N", "8d", 0.2018, 0.0132, 0.6577]], "relaxed_in": "r²SCAN", "before_relaxation": {"source": "a calculated one from the Alexandria database", "space_group": "Pnma", "cell": {"a": 7.12, "b": 5.657, "c": 9.809}, "sites": [["La", "4c", 0.0005, 0.25, 0.1951], ["La", "4c", 0.3422, 0.25, 0.918], ["P", "4c", 0.2756, 0.25, 0.5795], ["N", "4c", 0.0051, 0.25, 0.9232], ["N", "4c", 0.179, 0.25, 0.4258], ["N", "8d", 0.1975, 0.0129, 0.6565]]}}, "values": {"formation_energy_eV_per_atom": -1.305, "energy_above_hull_meV_per_atom": 26, "cohesive_energy_eV_per_atom": 5.65, "band_gap_eV": 0.0, "states_at_fermi_level_per_eV_per_atom": 0.42, "unenhanced_sommerfeld_coefficient_mJ_per_K2_per_mol_of_atoms": 1.0, "density_g_per_cm3": 6.15, "volume_Å3_per_atom": 14.08, "magnetic_order": "ferromagnetic", "kind_of_order_is_decided_in_this_method": false, "net_moment_μB_per_formula_unit": 0.94, "dimensions_of_bonding": 3, "is_polar": false, "nearest_neighbours_Å": {"P–N": 1.62, "La–N": 2.42}, "neighbours": {"La1": "9 N (7 at 2.51 to 2.64 and 2 at 3.07 Å)", "La2": "10 N (1 at 2.42 and 9 at 2.78 to 3.06 Å) [1 more N at 3.57 Å]", "P": "4 N (2 at 1.62, 1 at 1.63 and 1 at 1.65 Å)", "N1": "1 P at 1.63 Å and 4 La (1 at 2.42, 1 at 2.64 and 2 at 3.07 Å)", "N2": "1 P at 1.65 Å and 5 La (2 at 2.60, 1 at 2.81 and 2 at 2.83 Å)", "N3": "1 P at 1.62 Å and 5 La at 2.51 to 3.06 Å"}, "shortest_distances_of_other_pairs_Å": {"La–P": 3.08, "La–La": 3.65}, "lowest_mixture_of_other_formulas": [{"formula": "La3PN5", "space_group": "I4/mcm", "share_of_atoms": 0.735, "formation_energy_eV_per_atom": -1.391, "structure_is_from": "OQMD"}, {"formula": "La2P3N7", "space_group": "C2/c", "share_of_atoms": 0.245, "formation_energy_eV_per_atom": -1.26, "structure_is_by_analogy": true}, {"formula": "N2", "space_group": "Pa-3", "share_of_atoms": 0.02, "formation_energy_eV_per_atom": -0.016, "structure_is_from": "the Materials Project"}], "energy_above_that_mixture_meV_per_atom": 26}, "notes_on_the_results": {"notes": ["Through its 9 N, La1 shares faces with 8 La, edges with 2 La and 3 P, and corners with 5 La and 3 P. Through its 10 N, La2 shares faces with 8 La and 1 P, edges with 2 La and 3 P, and corners with 9 La and 1 P. Through its 4 N, P shares a face with 1 La, edges with 6 La, and corners with 4 La.", "The relaxed crystal is itself among the listed phases, one from Alexandria.", "The magnetic order is undecided, since the lowest states are too close to rank with confidence. DFT often gives a metal weak moments that the real one lacks, so this one's may not be real.", "Its Fermi level lies about 0.7 eV below a gap of about 2.4 eV, with 4 holes between them for every 28 atoms."]}, "run_times": {"relaxation_and_ground_state": ["The learned potential PET-MAD, first guess at the structure, which DFT may not use (28 atoms): 14 s on 4 vCPUs (AMD EPYC).", "r²SCAN single point, 2 runs (28 atoms): 19 s (80 k-points, light settings) and 23 s (24 k-points, spin-polarised) on 4 vCPUs (AMD EPYC).", "r²SCAN single point, 18 runs: from 13 s (28 atoms, 96 k-points, spin-polarised, light settings) to 81 s (56 atoms, 128 k-points, spin-polarised) on 16 vCPUs (AMD EPYC), summing to 9.3 min.", "r²SCAN relaxation, 5 runs: from 21 s (28 atoms, 96 k-points, 5 steps) to 5.4 min (56 atoms, 128 k-points, spin-polarised, 7 steps) on 16 vCPUs, summing to 9.2 min.", "r²SCAN single point with band energies, 2 runs (28 atoms, 256 k-points, spin-polarised): 47 s (bands at 14 k-points) and 89 s (bands at 135 k-points) on 16 vCPUs (AMD EPYC).", "Together these used 5.6 vCPU-hours."]}}